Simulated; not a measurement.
{"material": "P-3m1 Ca(OH)₂(0001) on Fm-3m Al(111)", "what": "A dielectric film's permittivity, and the inverse capacitance of its ideal interface, calculated in r²SCAN+rVV10", "check_against_measurements": "The interface capacitance from this method failed its check against measurements, so it is only an ideal, abrupt interface's and shouldn't be taken for a real device's. On six measured capacitors it did worse than guessing, being about 60 m²/F too low for two of amorphous Al₂O₃, for which sapphire stood in, and from 7 too low to 9 too high for the others. The permittivities were far better than guessing, but also missed the bars that were set beforehand: the static one through a few crystals with soft modes, and the electronic one narrowly.", "cell": {"method": "Both lattices are from r²SCAN+rVV10 in VASP, and the electrode is strained to fit the film. This is the pair's smallest fit, whose faces needn't be those that would grow. The learned potential PET-MAD, with D3's dispersion, relaxed 32 placings and chose the endings and how the two lie. r²SCAN+rVV10 in our DFT code then relaxed the stack to 0.01 eV/Å, within any symmetry that it nearly had, and with the electrode's last 3 Å held where that potential left it. The DFT runs have no spin. It wasn't searched for unstable modes, and nothing tests whether the two would react.", "film": {"bulk_lattice_lengths_A": [3.573, 3.573, 4.729], "atoms": 100, "thickness_between_outer_atoms_A": 23.2, "plane_at_the_interface_before_relaxing": "4 H"}, "electrode": {"bulk_lattice_lengths_A": [3.978, 3.978, 3.978], "atoms": 35, "thickness_between_outer_atoms_A": 9.6, "plane_at_the_interface_before_relaxing": "7 Al", "strain_in_the_plane": "−4.0% and −4.0%"}, "shortest_distance_across": "2.72 Å, from the electrode's Al to the film's H"}, "definitions": "The permittivity is along the film's normal. For a film of thickness t, 1/C per area is t/(ε ε₀) plus this one interface's inverse capacitance, and a capacitor's other interface adds its own. t counts from where the film would begin if all its atoms had the density of its middle, and each Å by which that plane is moved into the film adds 11.29/ε m²/F. A negative value only means that the film acts thinner than t. The added oxide thickness is the same quantity in Å of SiO₂. The electrode's imperfect screening is included. A small part of that, the Fermi level's rise within its bands, was worked out from its levels outside the program. Here t counts from 2.23 Å above the electrode's highest atom. Our DFT code's own output counts t from the input's dielectric_boundary, midway between the two sides, and lacks that small part, so it prints another value.", "with_relaxed_ions": {"method": "r²SCAN+rVV10, on 4×4 k-points with 0.15 eV of Gaussian smearing. A charged sheet over the film draws in 3×10¹² electrons per cm², and the values come from a straight line through the potential's change in the film. The ions relax in its field, at 0 K, with the film free along its normal and in shear but clamped in its plane. Constant forces cancel those that the first relaxation left.", "program": "Our DFT code (PAW, 500 eV)", "known_error": "The permittivity was a median of 4% from measurements at room temperature, on 39 crystals, but four of the five measured above 30 came out 18 to 110% too high. The inverse capacitance failed its check, and in trials on about 40 stacks a thicker film, a tighter relaxation or an electrode's finer k-mesh moved it by up to 0.8 m²/F, but for one that then fell into another structure.", "errors_from_the_lines_bend_and_any_leak_alone": {"permittivity": 0.004, "inverse_capacitance_m2_per_F": 0.03}, "static_permittivity": 4.3, "inverse_interface_capacitance_m2_per_F": 2.7, "added_oxide_thickness_A": 0.9}, "with_frozen_ions": {"method": "r²SCAN+rVV10, on 4×4 k-points with 0.15 eV of Gaussian smearing. A charged sheet over the film draws in 3×10¹² electrons per cm², and the values come from a straight line through the potential's change in the film. The ions are frozen.", "program": "Our DFT code (PAW, 500 eV)", "known_error": "The permittivity was 5% too high on average, against 36 measured crystals. This inverse capacitance wasn't compared with measurements. A k-mesh twice as fine moved it by up to 0.3 m²/F on ten electrodes. VASP repeated it within 0.5 on five of the six stacks that had a value in both codes.", "errors_from_the_lines_bend_and_any_leak_alone": {"permittivity": 0.0004, "inverse_capacitance_m2_per_F": 0.009}, "electronic_permittivity": 2.49, "inverse_interface_capacitance_m2_per_F": 4.7, "added_oxide_thickness_A": 1.6}, "bulk_crystal": {"method": "The dielectric response of the film's bulk crystal in r²SCAN+rVV10, along the film's normal, at 0 K and in a fixed cell", "program": "our DFT code", "known_error": "Against measurements, the electronic value was 5% too high on average (41 crystals). The static one was a median of 5% off (43), but up to 60% too high where a mode is soft, and over three times too high in rutile.", "warnings": ["Some of these results are doubtful; see the notes after them."], "pressure_at_this_lattice_GPa": 0.1, "static_permittivity": 4.34, "electronic_permittivity": 2.49, "notes_on_the_results": {"warnings": ["The static dielectric tensor may be off by 0.2% because a polar mode is soft. Rerun with .accuracy('high') and without any SCF tolerance, then compare the two tensors."]}}, "structure": {"about": "As relaxed above. The first 100 atoms are the film's.", "cell_in_the_plane_A": [[7.145, 0.0], [-3.573, 6.188]], "symbols": "H O Ca O H H O Ca O H H O Ca O H H O Ca O H H O Ca O H H O Ca O H H O Ca O H H O Ca O H H O Ca O H H O Ca O H H O Ca O H H O Ca O H H O Ca O H H O Ca O H H O Ca O H H O Ca O H H O Ca O H H O Ca O H H O Ca O H H O Ca O H Al Al Al Al Al Al Al Al Al Al Al Al Al Al Al Al Al Al Al Al Al Al Al Al Al Al Al Al Al Al Al Al Al Al Al", "positions_A": "1.68 1.05 41.32; 1.68 1.05 40.36; -3.67 6.20 39.23; -0.10 2.08 38.09; -0.10 2.08 37.12; 1.68 1.05 36.57; 1.68 1.05 35.61; -0.10 0.02 34.46; -0.10 2.08 33.32; -0.11 2.08 32.36; 1.68 1.05 31.81; 1.68 1.05 30.84; -0.11 0.02 29.70; -0.11 2.08 28.56; -0.11 2.08 27.60; 1.67 1.05 27.05; 1.67 1.05 26.08; -0.12 0.02 24.94; -0.11 2.09 23.80; -0.11 2.07 22.83; 1.67 1.05 22.31; 1.67 1.06 21.35; -0.11 0.02 20.20; -0.09 2.07 19.04; -0.03 1.95 18.09; -0.10 4.14 41.32; -0.10 4.14 40.36; -1.89 3.11 39.23; -1.89 5.17 38.09; -1.89 5.17 37.12; -0.10 4.14 36.57; -0.10 4.14 35.61; -1.89 3.11 34.46; -1.89 5.17 33.32; -1.89 5.17 32.36; -0.11 4.14 31.81; -0.11 4.14 30.84; -1.90 3.11 29.70; -1.90 5.18 28.56; -1.90 5.18 27.60; -0.11 4.14 27.05; -0.11 4.15 26.08; -1.90 3.12 24.94; -1.90 5.18 23.80; -1.89 5.19 22.83; -0.16 4.12 22.27; -0.14 4.14 21.31; -1.90 3.12 20.11; -1.90 5.21 19.04; -1.83 5.33 18.09; 5.26 1.05 41.32; 5.26 1.05 40.36; -0.10 6.20 39.23; 3.47 2.08 38.09; 3.47 2.08 37.12; 5.26 1.05 36.57; 5.25 1.05 35.61; 3.47 0.02 34.46; 3.47 2.08 33.32; 3.47 2.08 32.36; 5.25 1.05 31.81; 5.25 1.05 30.84; 3.46 0.02 29.70; 3.46 2.08 28.56; 3.46 2.08 27.60; 5.24 1.05 27.05; 5.24 1.05 26.08; 3.46 0.02 24.94; 3.46 2.08 23.80; 3.45 2.09 22.83; 5.23 1.11 22.27; 5.24 1.08 21.31; 3.46 0.03 20.20; 3.43 2.07 19.04; 3.29 2.08 18.09; 3.47 4.14 41.32; 3.47 4.14 40.36; 1.68 3.11 39.23; 1.68 5.17 38.09; 1.68 5.17 37.12; 3.47 4.14 36.57; 3.47 4.14 35.61; 1.68 3.11 34.46; 1.68 5.17 33.32; 1.68 5.17 32.36; 3.46 4.14 31.81; 3.46 4.14 30.84; 1.68 3.11 29.70; 1.68 5.18 28.56; 1.68 5.18 27.60; 3.46 4.15 27.05; 3.46 4.15 26.08; 1.67 3.12 24.94; 1.67 5.18 23.80; 1.67 5.18 22.84; 3.51 4.13 22.27; 3.47 4.14 21.31; 1.67 3.12 20.20; 1.67 5.18 19.07; 1.67 5.18 18.11; 3.21 0.76 6.00; 4.23 1.94 8.37; 2.70 2.23 10.75; 3.21 0.76 13.14; 4.24 1.93 15.53; 1.17 2.53 6.00; 2.19 3.70 8.37; 0.66 4.00 10.75; 1.17 2.52 13.14; 2.19 3.70 15.56; -2.92 6.07 6.00; 1.68 1.05 8.37; 0.15 1.35 10.75; -2.92 6.06 13.14; 1.68 1.05 15.57; -0.87 4.30 6.00; 0.15 5.47 8.37; -1.38 5.77 10.75; -0.87 4.29 13.13; 0.15 5.47 15.56; 5.76 1.65 6.00; -0.36 2.82 8.37; 5.25 3.11 10.75; 5.76 1.64 13.13; -0.36 2.83 15.53; 1.68 5.18 6.00; 6.27 0.17 8.37; 4.74 0.46 10.75; 1.68 5.18 13.14; 6.27 0.17 15.56; 3.72 3.41 6.00; -2.41 4.59 8.37; 3.21 4.88 10.75; 3.72 3.41 13.13; -2.41 4.58 15.53"}, "run_times": ["structure search with the learned potential PET-MAD and D3 (135 atoms): 420 s on 16 vCPUs (AMD EPYC).", "r²SCAN+rVV10 relaxation of the stack in our DFT code (135 atoms): 175 s on 16 vCPUs (AMD EPYC).", "r²SCAN+rVV10 gating of the stack with frozen ions in our DFT code (135 atoms): 372 s on 16 vCPUs (AMD EPYC).", "r²SCAN+rVV10 gating of the stack with relaxed ions in our DFT code (135 atoms): 793 s on 32 vCPUs (AMD EPYC).", "r²SCAN+rVV10 dielectric response of the bulk crystal in our DFT code (5 atoms): 19 s on 16 vCPUs (AMD EPYC)."]}